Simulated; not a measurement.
{"formula": "InGaAlSb3", "space_group": "Imm2", "property": "point defect", "of": {"defect": "Ga on Al's site"}, "method": {"name": "DD-RSH-CAM supercell at one k-point, with the atoms held where r²SCAN+rVV10 left them after a search in PBEsol, and corrected for its size", "program": "VASP 6.6.1, with our DFT code for the band gap and the permittivities, and pydefect 0.10.1 for the correction"}, "notes": ["Charges from +2 to −2 were calculated, in a supercell of 54 atoms whose images lie 13.3 Å apart. There, at one mean-value k-point, away from Γ, VASP relaxed 15 defect structures with PBEsol, and then, with r²SCAN+rVV10, the best at each charge that the defect held. A relaxation stops, often at its first step in the second functional, once it is predicted to gain under 4 meV more in the first or 8 meV in the second, and that gain is counted. One that runs out of steps may have up to 50 meV left. The size correction (after Kumagai and Oba) uses a static permittivity of 14.6 to 14.9 by axis.", "An electron that might trap itself beside it wasn't sought. Only the nearest neighbours are listed, so longer bonds may be left out.", "The remaining notes are on the crystal's structure and ground state.", "Without spin–orbit coupling, a narrow gap in r²SCAN+rVV10 of a compound of Sb, Te, Hg or Tl can be too wide as well as too narrow.", "With spin–orbit coupling a gap in r²SCAN+rVV10 is usually too narrow, so it needn't be nearer the real one than the gap without."], "structure": {"cell": {"a": 4.417, "b": 4.424, "c": 18.834}, "sites": [["In", "2a", 0, 0, 0], ["Ga", "2a", 0, 0, 0.3305], ["Al", "2a", 0, 0, 0.6705], ["Sb", "2b", 0, 0.5, 0.2509], ["Sb", "2b", 0, 0.5, 0.5911], ["Sb", "2b", 0, 0.5, 0.9095]], "relaxed_in": "r²SCAN+rVV10", "starting_structure": "a calculated one from the Materials Project"}, "values": {"host_band_gap_eV": 1.04, "stable_charges": [0], "transition_levels": []}, "ground_state": {"method": "r²SCAN+rVV10", "program": "our DFT code", "energy_above_hull_meV_per_atom": 13, "magnetic_order": "none"}, "notes_on_the_results": {"notes": ["VASP then ran DD-RSH-CAM on one of the defect's structures and on the perfect cell, with the atoms held. Those are the states that were stable in r²SCAN or might become so, and the hybrid hasn't tested any other charge. The valence-band top is the perfect cell's highest level, moved by r²SCAN's step from its k-point to the true top, and the gap of 1.0 eV is DD-RSH-CAM's by our DFT code. These values leave out spin–orbit coupling, which narrows the ground state's gap by 0.20 eV. DD-RSH-CAM's share of exact exchange falls from 100% at short range to 8% at long range, which is the inverse of the crystal's electronic permittivity, and is half way between at 0.4 Å.", "The defect is neutral at every Fermi level, with no level found in the gap. No positive state was found to be stable in the gap. No negative state was found to be stable in the gap.", "Counting from the valence-band top, the study from r²SCAN+rVV10's energies, in HSE06's gap of 0.9 eV, has no level in the gap.", "At a charge of 0, it has 4 Sb at 2.66 Å, where Al had 4 Sb at 2.67 Å."], "on_the_method": {"known_error": "This sort of defect wasn't checked systematically, but donors' levels deeper than 0.1 eV were 0.4 eV from measured ones on average, and anion vacancies' 0.2 eV."}}, "run_times": {"this_property": ["Our DFT code, r²SCAN DFPT permittivity and Born charges with their ground state (6 atoms, 200 k-points, further k-points of its own for the field's response): 41 s on 16 vCPUs (AMD EPYC).", "Our DFT code, RPA@r²SCAN dielectric matrix at one q-point with its ground state (6 atoms, 9 k-points, 768 empty bands, 150 eV screening cutoff): 25 s on 16 vCPUs (AMD EPYC).", "Our DFT code, DD-RSH-CAM single point (6 atoms, 72 k-points): 41 s on 16 vCPUs (AMD EPYC).", "Our DFT code, DD-RSH-CAM's screened stand-in single point with band energies (6 atoms, 72 k-points, bands at 2 k-points): 75 s on 16 vCPUs (AMD EPYC).", "Our DFT code, r²SCAN single point, 2 runs (6 atoms): 11 s (48 k-points) and 31 s (200 k-points) on 4 vCPUs (AMD EPYC).", "Our DFT code, r²SCAN single point with band energies, 2 runs (6 atoms, 147 k-points): 13 s (bands at 4 k-points) and 29 s (bands at 110 k-points) on 4 vCPUs (AMD EPYC).", "Our DFT code, HSE06 single point with band energies (6 atoms, 72 k-points, bands at 2 k-points): 49 s on 16 vCPUs (AMD EPYC).", "Our DFT code, r²SCAN single point with band energies (6 atoms, 147 k-points, bands at 4 k-points): 10 s on 4 vCPUs (AMD EPYC).", "Our DFT code, r²SCAN DFPT Γ-point phonons, permittivity and Born charges with their ground state (6 atoms, 200 k-points, further k-points of its own for the field's response): 73 s on 16 vCPUs (AMD EPYC).", "pydefect, finite-size charge corrections, 12 runs: 2 to 3 s each on 4 vCPUs (AMD EPYC), summing to 25 s.", "Its runs, timed or not, include those on the perfect crystal, and the semilocal search for the defect's structures."]}}